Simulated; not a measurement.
{"material": "amorphous Mg₁O₀.₆₁N₀.₂₆ on Si₃Ge", "family": "amorphous insulators on silicon, germanium and other cubic channels", "design": {"channel": "Si3Ge", "host": "Mg", "guest": null, "share": 0.4, "nitrogen": 0.3}, "what": "one periodic stack of partly crystallised Mg₁O₀.₆₁N₀.₂₆ and Si₃Ge(001), with two interfaces", "formula": "Mg85Ge24N26O62Si64", "method": "A stack is periodic, with two abrupt interfaces on Si₃Ge(001), and has no native oxide, interlayer, hydrogen or fixed charge. The insulator has just enough extra anions to take the electrons of the faces' cut bonds. The channel is an unstrained, ordered cell of eight atoms, and not a random alloy. The insulator was melted and quenched between the faces by the learned potential PET-MAD, with every mass set to 25 u, under restraints that keep the channel whole, its back bonds free of anions, the anions apart and the film unpolarised. Then r²SCAN relaxed it for up to about eight steps at one k-point, with the channel's inner planes held, and lined up the two sides by the potentials at their atoms. The insulator's edges are medians over 6 cells of the glass alone, which PET-MAD quenched and r²SCAN relaxed. They are from PBE0 with 1/ε∞ of exact exchange, in one snapshot of PET-MAD's zero-point and 300 K vibrations. The channel's edges are HSE06's at r²SCAN's lattice, with the valence edge raised as spin–orbit coupling raises r²SCAN's. The code is our DFT code, but for the channel's lattice and spin–orbit shift and the glass's ε∞, which are VASP's.", "check_against_measurements": {"summary": "This method failed its check, against internal photoemission from one group on 12 channels and photoemission from seven groups on silicon. Between channels, a change in the insulator's conduction edge over the channel's valence edge was 0.68 eV off (root mean square), where 0.5 was allowed and predicting no change gives 0.70. A change of insulator was 0.69 eV off for electrons, against 0.64, and 0.87 for holes, against 0.92. Without silica, both were about twice as far off as predicting no change. Against internal photoemission, the conduction edges of insulators other than silica lay 0.5 eV too low on silicon, on average, and 0.5 eV too high on germanium. Barriers for holes were 0.7 eV too high on average, and Al₂O₃'s and HfO₂'s on silicon 0.9 to 2.3 eV too high. Nine of the alloy channels weren't compared, SiGe among them. The channel's gap, which the barrier for electrons subtracts, is unchecked, as are the density, the permittivity and the bonds.", "properties": {}}, "caveats": ["The potential feels no long-range field, and it sets where the ions near the interface end up, and so the interface's dipole. Melting eight pairs again in r²SCAN moved their mean barriers by up to 0.7 eV, and the standard errors leave that out.", "A stack has a gap if r²SCAN gives it over 0.3 eV at its one k-point. The others are averaged in, and the mean is unsound if they are the majority.", "By our own rule, a cell is partly crystallised if its cations' strongest Bragg peak is over half a perfect crystal's. Glassy ones have 0.15 to 0.4 of it, and some lie between.", "The hybrid's gaps of these glasses can miss those of real films by about 2 eV either way. Silica's is 9.9 eV against a measured 8.9 (Afanas'ev and Stesmans, 2000)."], "against_photoemission": "This very pair wasn't compared. In the check's MgO on Si, the insulator's conduction edge over the channel's valence edge is 0.80 eV below one group's measured value, and the barrier for holes is 0.31 eV above what follows from that group's gap of the insulator. Nitrogen moves the valence edge, and this design may miss by another amount.", "this_stack": {"electron_barrier_ev": 0.833, "hole_barrier_ev": 1.506, "r2scan_gap_at_one_k_point_ev": 0.312}, "mean_of_all_stacks": {"electron_barrier_ev": 0.567, "hole_barrier_ev": 1.772, "percent_with_a_gap": 60.0}, "partly_crystallised": true, "strongest_bragg_peak_of_the_cations": 0.506, "mean_atom_of_the_channel_faces": {"bonds_to_insulator_anions": 1.875, "bonds_to_insulator_cations": 0.188, "bonds_along_the_face": 0.0, "share_with_under_four_bonds": 0.125}, "largest_force_left_ev_angstrom": 0.06, "quench_ps": 13.8, "structure_from_learned_potential": {"lattice_angstrom": [[10.99, 0.0, 0.0], [0.0, 10.99, 0.0], [0.0, 0.0, 32.917]], "sites_fractional": [["Si", 0.0319, 0.043, 0.4186], ["Si", 0.2472, 0.2381, 0.4222], ["Si", 0.952, 0.4576, 0.4223], ["Si", 0.2569, 0.7783, 0.4247], ["Si", 0.4721, 0.9763, 0.422], ["Si", 0.7636, 0.2519, 0.4123], ["Si", 0.4818, 0.4927, 0.4136], ["Si", 0.762, 0.7602, 0.4227], ["Ge", 0.1209, 0.3736, 0.3815], ["Si", 0.3773, 0.1247, 0.3784], ["Ge", 0.1215, 0.8783, 0.3788], ["Si", 0.3594, 0.6302, 0.3789], ["Ge", 0.6142, 0.365, 0.3749], ["Si", 0.8873, 0.1303, 0.3728], ["Ge", 0.6277, 0.8788, 0.3802], ["Si", 0.8773, 0.6239, 0.3799], ["Si", 0.0074, 0.2548, 0.333], ["Ge", 0.2498, 0.0017, 0.3348], ["Si", 0.9993, 0.7489, 0.3362], ["Ge", 0.2442, 0.4992, 0.3354], ["Si", 0.4927, 0.2427, 0.3329], ["Ge", 0.7529, 0.0013, 0.3347], ["Si", 0.4989, 0.7498, 0.3367], ["Ge", 0.749, 0.5025, 0.335], ["Si", 0.1236, 0.1264, 0.2921], ["Si", 0.3764, 0.3736, 0.2921], ["Si", 0.1236, 0.6264, 0.2921], ["Si", 0.3764, 0.8736, 0.2921], ["Si", 0.6236, 0.1264, 0.2921], ["Si", 0.8764, 0.3736, 0.2921], ["Si", 0.6236, 0.6264, 0.2921], ["Si", 0.8764, 0.8736, 0.2921], ["Si", 0.9986, 0.0014, 0.2513], ["Si", 0.2514, 0.2486, 0.2513], ["Si", 0.9986, 0.5014, 0.2513], ["Si", 0.2514, 0.7486, 0.2513], ["Si", 0.4986, 0.0014, 0.2513], ["Si", 0.7514, 0.2486, 0.2513], ["Si", 0.4986, 0.5014, 0.2513], ["Si", 0.7514, 0.7486, 0.2513], ["Ge", 0.1236, 0.3736, 0.2096], ["Si", 0.3764, 0.1264, 0.2096], ["Ge", 0.1236, 0.8736, 0.2096], ["Si", 0.3764, 0.6264, 0.2096], ["Ge", 0.6236, 0.3736, 0.2096], ["Si", 0.8764, 0.1264, 0.2096], ["Ge", 0.6236, 0.8736, 0.2096], ["Si", 0.8764, 0.6264, 0.2096], ["Si", 0.9986, 0.2486, 0.1669], ["Ge", 0.2514, 0.0014, 0.1669], ["Si", 0.9986, 0.7486, 0.1669], ["Ge", 0.2514, 0.5014, 0.1669], ["Si", 0.4986, 0.2486, 0.1669], ["Ge", 0.7514, 0.0014, 0.1669], ["Si", 0.4986, 0.7486, 0.1669], ["Ge", 0.7514, 0.5014, 0.1669], ["Si", 0.1236, 0.1264, 0.1252], ["Si", 0.3764, 0.3736, 0.1252], ["Si", 0.1236, 0.6264, 0.1252], ["Si", 0.3764, 0.8736, 0.1252], ["Si", 0.6236, 0.1264, 0.1252], ["Si", 0.8764, 0.3736, 0.1252], ["Si", 0.6236, 0.6264, 0.1252], ["Si", 0.8764, 0.8736, 0.1252], ["Si", 0.0039, 0.9985, 0.0874], ["Si", 0.2648, 0.241, 0.0842], ["Si", 0.9947, 0.5066, 0.0841], ["Si", 0.2562, 0.7468, 0.0821], ["Si", 0.5062, 0.9916, 0.0841], ["Si", 0.7545, 0.2505, 0.0834], ["Si", 0.4995, 0.4975, 0.0824], ["Si", 0.7534, 0.7452, 0.082], ["Ge", 0.1303, 0.3764, 0.0492], ["Si", 0.4031, 0.1194, 0.0401], ["Ge", 0.1236, 0.8774, 0.044], ["Si", 0.3891, 0.6317, 0.0374], ["Ge", 0.6246, 0.3694, 0.0398], ["Si", 0.8926, 0.1247, 0.0456], ["Ge", 0.621, 0.8634, 0.0387], ["Si", 0.8819, 0.6305, 0.0371], ["Si", 0.0429, 0.2301, 0.0065], ["Ge", 0.2493, 0.0092, 0.0007], ["Si", 0.9881, 0.7868, 0.9967], ["Ge", 0.2508, 0.498, 0.0035], ["Si", 0.5587, 0.2034, 0.9938], ["Ge", 0.7678, 0.9955, 0.005], ["Si", 0.5219, 0.728, 0.9864], ["Ge", 0.734, 0.5139, 0.9955], ["Mg", 0.607, 0.707, 0.806], ["Mg", 0.9718, 0.7444, 0.7858], ["O", 0.58, 0.3047, 0.7195], ["Mg", 0.576, 0.951, 0.6335], ["Mg", 0.0857, 0.0682, 0.659], ["Mg", 0.3645, 0.4466, 0.698], ["Mg", 0.3837, 0.6697, 0.6548], ["Mg", 0.16, 0.849, 0.8492], ["O", 0.528, 0.5108, 0.5725], ["Mg", 0.5856, 0.9217, 0.5346], ["Mg", 0.6527, 0.4379, 0.7632], ["Mg", 0.7042, 0.5038, 0.4566], ["Mg", 0.2027, 0.7259, 0.7394], ["N", 0.2745, 0.2878, 0.5754], ["O", 0.059, 0.9711, 0.8819], ["O", 0.5072, 0.7748, 0.6216], ["Mg", 0.409, 0.869, 0.8069], ["O", 0.3191, 0.2365, 0.6648], ["Mg", 0.8177, 0.2476, 0.9521], ["Mg", 0.6655, 0.4097, 0.5983], ["O", 0.7464, 0.0274, 0.6256], ["O", 0.0881, 0.7378, 0.9628], ["Mg", 0.5679, 0.4364, 0.5208], ["Mg", 0.1777, 0.4336, 0.7646], ["Mg", 0.0549, 0.6454, 0.9135], ["O", 0.4851, 0.0328, 0.4691], ["Mg", 0.683, 0.1829, 0.8126], ["N", 0.2411, 0.4441, 0.9539], ["Mg", 0.144, 0.8226, 0.6341], ["Mg", 0.6143, 0.169, 0.5733], ["O", 0.7942, 0.2892, 0.6789], ["Mg", 0.4035, 0.4063, 0.6011], ["Mg", 0.0898, 0.6205, 0.488], ["Mg", 0.7693, 0.7612, 0.9368], ["Mg", 0.9341, 0.3579, 0.8012], ["Mg", 0.46, 0.255, 0.8935], ["Mg", 0.1858, 0.2784, 0.8419], ["Mg", 0.5034, 0.8933, 0.898], ["Mg", 0.9173, 0.5187, 0.6234], ["Mg", 0.5026, 0.2144, 0.6732], ["O", 0.9867, 0.285, 0.9653], ["O", 0.0268, 0.2285, 0.6419], ["Mg", 0.1347, 0.3852, 0.5479], ["N", 0.2037, 0.7936, 0.5753], ["N", 0.8797, 0.0438, 0.7292], ["N", 0.5055, 0.5705, 0.6878], ["Mg", 0.8779, 0.1652, 0.5441], ["O", 0.8564, 0.1236, 0.9103], ["Mg", 0.1889, 0.3169, 0.6301], ["Mg", 0.9039, 0.425, 0.5205], ["Mg", 0.0976, 0.1392, 0.4946], ["Mg", 0.7314, 0.7276, 0.737], ["O", 0.4851, 0.0227, 0.5846], ["O", 0.4753, 0.2535, 0.9567], ["Mg", 0.5812, 0.4367, 0.8443], ["Mg", 0.6371, 0.6696, 0.6564], ["O", 0.842, 0.8413, 0.4544], ["O", 0.0052, 0.2724, 0.5209], ["O", 0.2606, 0.7856, 0.6805], ["Mg", 0.1029, 0.5425, 0.8426], ["Mg", 0.2604, 0.7822, 0.9341], ["Mg", 0.3, 0.2601, 0.958], ["O", 0.8835, 0.6769, 0.8994], ["O", 0.9929, 0.4975, 0.4679], ["Mg", 0.9658, 0.3224, 0.6884], ["Mg", 0.6022, 0.152, 0.4889], ["Mg", 0.0107, 0.8498, 0.4849], ["O", 0.7403, 0.505, 0.5152], ["Mg", 0.4328, 0.0876, 0.8362], ["O", 0.5405, 0.8225, 0.844], ["O", 0.295, 0.2882, 0.4677], ["O", 0.3098, 0.9527, 0.8548], ["Mg", 0.3238, 0.4556, 0.4799], ["Mg", 0.7998, 0.0115, 0.4723], ["Mg", 0.9468, 0.9773, 0.9263], ["Mg", 0.1443, 0.976, 0.5667], ["N", 0.8794, 0.8842, 0.9749], ["Mg", 0.7174, 0.8811, 0.8495], ["O", 0.3364, 0.3285, 0.7472], ["Mg", 0.3352, 0.9243, 0.4915], ["N", 0.2507, 0.239, 0.8985], ["Mg", 0.7917, 0.6877, 0.5156], ["Mg", 0.9333, 0.5498, 0.7352], ["N", 0.7175, 0.0539, 0.5273], ["Mg", 0.346, 0.2072, 0.5237], ["O", 0.98, 0.4934, 0.6795], ["N", 0.9754, 0.5485, 0.7979], ["Mg", 0.5296, 0.9645, 0.7379], ["N", 0.3942, 0.8463, 0.4347], ["Mg", 0.834, 0.198, 0.6303], ["N", 0.5218, 0.5416, 0.7961], ["O", 0.7754, 0.2737, 0.5797], ["Mg", 0.3038, 0.4774, 0.8943], ["Mg", 0.7449, 0.2003, 0.7293], ["N", 0.2114, 0.68, 0.8784], ["O", 0.0711, 0.3112, 0.7353], ["Mg", 0.7822, 0.9751, 0.7765], ["O", 0.1079, 0.8625, 0.7883], ["N", 0.4977, 0.5106, 0.4651], ["Mg", 0.8569, 0.4954, 0.9061], ["Mg", 0.376, 0.8682, 0.5839], ["O", 0.5233, 0.2633, 0.5251], ["Mg", 0.0126, 0.1509, 0.7569], ["O", 0.7561, 0.7908, 0.6799], ["Mg", 0.2185, 0.0038, 0.7759], ["O", 0.2409, 0.0527, 0.5211], ["O", 0.5705, 0.7946, 0.7518], ["Mg", 0.8229, 0.962, 0.6759], ["O", 0.4412, 0.7843, 0.9487], ["Mg", 0.4021, 0.3929, 0.7981], ["O", 0.7541, 0.5484, 0.7291], ["O", 0.7742, 0.3097, 0.7807], ["Mg", 0.8363, 0.624, 0.8387], ["Mg", 0.5016, 0.7154, 0.4702], ["N", 0.7898, 0.7752, 0.8009], ["O", 0.2289, 0.0045, 0.6253], ["O", 0.1671, 0.1565, 0.9896], ["O", 0.7148, 0.1506, 0.4446], ["O", 0.9997, 0.7307, 0.726], ["O", 0.7231, 0.5124, 0.867], ["N", 0.3972, 0.0309, 0.7765], ["O", 0.2546, 0.9607, 0.9492], ["Mg", 0.3408, 0.6186, 0.8253], ["O", 0.9987, 0.491, 0.5697], ["O", 0.0311, 0.6718, 0.6306], ["Mg", 0.4645, 0.6482, 0.7442], ["O", 0.2773, 0.4878, 0.6417], ["Mg", 0.2301, 0.2191, 0.7177], ["N", 0.187, 0.7685, 0.4712], ["O", 0.6891, 0.8897, 0.908], ["O", 0.4865, 0.0233, 0.6804], ["Mg", 0.5592, 0.6899, 0.5687], ["O", 0.9721, 0.0141, 0.5584], ["O", 0.2239, 0.5542, 0.7231], ["O", 0.5407, 0.2828, 0.6188], ["N", 0.8234, 0.3779, 0.4338], ["O", 0.0277, 0.4721, 0.893], ["O", 0.9955, 0.9099, 0.6609], ["Mg", 0.4837, 0.1966, 0.7623], ["N", 0.7585, 0.422, 0.9505], ["Mg", 0.8111, 0.9414, 0.5714], ["Mg", 0.1385, 0.5687, 0.6702], ["N", 0.0361, 0.205, 0.8163], ["N", 0.2506, 0.4498, 0.826], ["O", 0.7792, 0.0427, 0.8327], ["N", 0.4495, 0.7912, 0.5263], ["O", 0.9678, 0.713, 0.5205], ["Mg", 0.9419, 0.0955, 0.8544], ["Mg", 0.6791, 0.4397, 0.6845], ["O", 0.5196, 0.0778, 0.8894], ["Mg", 0.2837, 0.7028, 0.5288], ["O", 0.6416, 0.0861, 0.761], ["Mg", 0.0582, 0.6681, 0.5715], ["O", 0.4779, 0.4416, 0.8932], ["Mg", 0.0253, 0.9214, 0.7238], ["Mg", 0.6152, 0.5084, 0.9215], ["Mg", 0.9271, 0.7418, 0.6711], ["O", 0.7079, 0.7926, 0.5556], ["Mg", 0.3065, 0.9704, 0.6847], ["O", 0.3338, 0.7303, 0.7798], ["Mg", 0.6838, 0.0657, 0.9125], ["N", 0.6397, 0.6408, 0.9679], ["O", 0.2189, 0.5346, 0.5179], ["Mg", 0.2205, 0.0522, 0.897], ["N", 0.6813, 0.1204, 0.9753], ["O", 0.6806, 0.6826, 0.4568], ["Mg", 0.0999, 0.3435, 0.9238], ["N", 0.1613, 0.0493, 0.7186], ["N", 0.5145, 0.2624, 0.8242], ["N", 0.1438, 0.1343, 0.4338], ["O", 0.9789, 0.0196, 0.4667], ["Mg", 0.3485, 0.1389, 0.6095], ["O", 0.739, 0.5316, 0.6333]]}, "structure_after_r2scan": {"lattice_angstrom": [[10.99, 0.0, 0.0], [0.0, 10.99, 0.0], [0.0, 0.0, 32.917]], "sites_fractional": [["Si", 0.0274, 0.044, 0.4179], ["Si", 0.2434, 0.237, 0.4211], ["Si", 0.9527, 0.4615, 0.421], ["Si", 0.2527, 0.7787, 0.4237], ["Si", 0.469, 0.9769, 0.4214], ["Si", 0.7615, 0.2552, 0.4117], ["Si", 0.4811, 0.4969, 0.4116], ["Si", 0.7572, 0.7617, 0.4215], ["Ge", 0.12, 0.3756, 0.3812], ["Si", 0.376, 0.1254, 0.3785], ["Ge", 0.1169, 0.8793, 0.3788], ["Si", 0.3551, 0.6326, 0.3778], ["Ge", 0.6121, 0.3646, 0.3741], ["Si", 0.8847, 0.1324, 0.3726], ["Ge", 0.6254, 0.882, 0.38], ["Si", 0.8769, 0.6269, 0.3798], ["Si", 0.0069, 0.2545, 0.3327], ["Ge", 0.2487, 0.0019, 0.3347], ["Si", 0.9984, 0.7491, 0.3353], ["Ge", 0.2443, 0.4979, 0.3343], ["Si", 0.4905, 0.2414, 0.3321], ["Ge", 0.7529, 0.0021, 0.3342], ["Si", 0.4998, 0.7505, 0.3362], ["Ge", 0.7491, 0.5039, 0.335], ["Si", 0.1236, 0.1264, 0.2921], ["Si", 0.3764, 0.3736, 0.2921], ["Si", 0.1236, 0.6264, 0.2921], ["Si", 0.3764, 0.8736, 0.2921], ["Si", 0.6236, 0.1264, 0.2921], ["Si", 0.8764, 0.3736, 0.2921], ["Si", 0.6236, 0.6264, 0.2921], ["Si", 0.8764, 0.8736, 0.2921], ["Si", 0.9986, 0.0014, 0.2513], ["Si", 0.2514, 0.2486, 0.2513], ["Si", 0.9986, 0.5014, 0.2513], ["Si", 0.2514, 0.7486, 0.2513], ["Si", 0.4986, 0.0014, 0.2513], ["Si", 0.7514, 0.2486, 0.2513], ["Si", 0.4986, 0.5014, 0.2513], ["Si", 0.7514, 0.7486, 0.2513], ["Ge", 0.1236, 0.3736, 0.2096], ["Si", 0.3764, 0.1264, 0.2096], ["Ge", 0.1236, 0.8736, 0.2096], ["Si", 0.3764, 0.6264, 0.2096], ["Ge", 0.6236, 0.3736, 0.2096], ["Si", 0.8764, 0.1264, 0.2096], ["Ge", 0.6236, 0.8736, 0.2096], ["Si", 0.8764, 0.6264, 0.2096], ["Si", 0.9986, 0.2486, 0.1669], ["Ge", 0.2514, 0.0014, 0.1669], ["Si", 0.9986, 0.7486, 0.1669], ["Ge", 0.2514, 0.5014, 0.1669], ["Si", 0.4986, 0.2486, 0.1669], ["Ge", 0.7514, 0.0014, 0.1669], ["Si", 0.4986, 0.7486, 0.1669], ["Ge", 0.7514, 0.5014, 0.1669], ["Si", 0.1236, 0.1264, 0.1252], ["Si", 0.3764, 0.3736, 0.1252], ["Si", 0.1236, 0.6264, 0.1252], ["Si", 0.3764, 0.8736, 0.1252], ["Si", 0.6236, 0.1264, 0.1252], ["Si", 0.8764, 0.3736, 0.1252], ["Si", 0.6236, 0.6264, 0.1252], ["Si", 0.8764, 0.8736, 0.1252], ["Si", 0.0029, 0.999, 0.0874], ["Si", 0.2627, 0.2419, 0.0842], ["Si", 0.9933, 0.5072, 0.0841], ["Si", 0.2537, 0.7475, 0.0823], ["Si", 0.5047, 0.9921, 0.0841], ["Si", 0.7527, 0.2516, 0.0835], ["Si", 0.4979, 0.4972, 0.0825], ["Si", 0.751, 0.7457, 0.0817], ["Ge", 0.1246, 0.3733, 0.0493], ["Si", 0.397, 0.1182, 0.0402], ["Ge", 0.1181, 0.8745, 0.0438], ["Si", 0.3836, 0.6298, 0.0376], ["Ge", 0.6203, 0.3681, 0.0395], ["Si", 0.887, 0.1228, 0.046], ["Ge", 0.6149, 0.8611, 0.0382], ["Si", 0.8776, 0.6296, 0.0367], ["Si", 0.035, 0.2285, 0.0069], ["Ge", 0.2415, 0.0082, 0.0016], ["Si", 0.9809, 0.7858, 0.9969], ["Ge", 0.2436, 0.4948, 0.0033], ["Si", 0.5495, 0.2036, 0.9942], ["Ge", 0.7614, 0.9942, 0.0057], ["Si", 0.5127, 0.7257, 0.9866], ["Ge", 0.7276, 0.5137, 0.9955], ["Mg", 0.5934, 0.7056, 0.8043], ["Mg", 0.9591, 0.7443, 0.7853], ["O", 0.5699, 0.3016, 0.7192], ["Mg", 0.5675, 0.9477, 0.6335], ["Mg", 0.0785, 0.0655, 0.6576], ["Mg", 0.3548, 0.4361, 0.6968], ["Mg", 0.3711, 0.6572, 0.6524], ["Mg", 0.1473, 0.8506, 0.8495], ["O", 0.5216, 0.5097, 0.5709], ["Mg", 0.5787, 0.9231, 0.5346], ["Mg", 0.6375, 0.4352, 0.7622], ["Mg", 0.704, 0.5056, 0.4544], ["Mg", 0.1894, 0.7181, 0.7376], ["N", 0.2657, 0.2863, 0.5742], ["O", 0.0487, 0.9736, 0.8822], ["O", 0.496, 0.7718, 0.621], ["Mg", 0.3941, 0.8645, 0.8086], ["O", 0.3123, 0.2452, 0.6648], ["Mg", 0.8073, 0.2463, 0.953], ["Mg", 0.6546, 0.4071, 0.5988], ["O", 0.7362, 0.0276, 0.6257], ["O", 0.0774, 0.7359, 0.9621], ["Mg", 0.566, 0.436, 0.5194], ["Mg", 0.1674, 0.424, 0.7637], ["Mg", 0.0423, 0.6454, 0.9127], ["O", 0.4833, 0.0321, 0.4685], ["Mg", 0.6703, 0.1801, 0.8128], ["N", 0.2299, 0.4439, 0.9534], ["Mg", 0.1321, 0.8199, 0.6326], ["Mg", 0.6083, 0.1668, 0.573], ["O", 0.7853, 0.288, 0.6788], ["Mg", 0.3941, 0.4053, 0.5989], ["Mg", 0.0867, 0.621, 0.4875], ["Mg", 0.7585, 0.7606, 0.9375], ["Mg", 0.9103, 0.3648, 0.8055], ["Mg", 0.4483, 0.2547, 0.8928], ["Mg", 0.1691, 0.2792, 0.8429], ["Mg", 0.4876, 0.8914, 0.8974], ["Mg", 0.9084, 0.5173, 0.6224], ["Mg", 0.4948, 0.2122, 0.6728], ["O", 0.9781, 0.281, 0.9654], ["O", 0.0191, 0.2264, 0.6411], ["Mg", 0.1278, 0.3855, 0.5471], ["N", 0.1941, 0.7939, 0.5739], ["N", 0.871, 0.0444, 0.7295], ["N", 0.4951, 0.5624, 0.6864], ["Mg", 0.8717, 0.1672, 0.5442], ["O", 0.8432, 0.1218, 0.911], ["Mg", 0.1797, 0.318, 0.6292], ["Mg", 0.9003, 0.4263, 0.5179], ["Mg", 0.0922, 0.1405, 0.4934], ["Mg", 0.7196, 0.726, 0.7364], ["O", 0.4792, 0.0205, 0.5841], ["O", 0.4682, 0.2538, 0.9565], ["Mg", 0.569, 0.4358, 0.8438], ["Mg", 0.6248, 0.667, 0.6563], ["O", 0.8358, 0.8424, 0.4537], ["O", 0.9986, 0.2724, 0.5195], ["O", 0.2473, 0.7742, 0.6781], ["Mg", 0.0906, 0.5421, 0.8421], ["Mg", 0.2488, 0.7806, 0.9337], ["Mg", 0.292, 0.2597, 0.958], ["O", 0.8701, 0.6755, 0.8991], ["O", 0.994, 0.4964, 0.4669], ["Mg", 0.9582, 0.3203, 0.6876], ["Mg", 0.5981, 0.153, 0.4884], ["Mg", 0.0058, 0.848, 0.4821], ["O", 0.7363, 0.5061, 0.5127], ["Mg", 0.4205, 0.0849, 0.8371], ["O", 0.5294, 0.8178, 0.8436], ["O", 0.2927, 0.289, 0.4659], ["O", 0.3042, 0.9445, 0.8587], ["Mg", 0.3188, 0.4559, 0.479], ["Mg", 0.795, 0.0135, 0.472], ["Mg", 0.9382, 0.979, 0.9272], ["Mg", 0.1371, 0.9772, 0.5657], ["N", 0.8715, 0.8827, 0.9752], ["Mg", 0.704, 0.8801, 0.8497], ["O", 0.3267, 0.3199, 0.7479], ["Mg", 0.3297, 0.9252, 0.4905], ["N", 0.2406, 0.2372, 0.8986], ["Mg", 0.7855, 0.6889, 0.5154], ["Mg", 0.9222, 0.5479, 0.7348], ["N", 0.7116, 0.0548, 0.5271], ["Mg", 0.3397, 0.2074, 0.5227], ["O", 0.9719, 0.4914, 0.6788], ["N", 0.9601, 0.5504, 0.7982], ["Mg", 0.5173, 0.9603, 0.7385], ["N", 0.3895, 0.8481, 0.4334], ["Mg", 0.8263, 0.1972, 0.6302], ["N", 0.5071, 0.5393, 0.7952], ["O", 0.7664, 0.2733, 0.5799], ["Mg", 0.292, 0.4806, 0.894], ["Mg", 0.7338, 0.1992, 0.7293], ["N", 0.1981, 0.6793, 0.8776], ["O", 0.0665, 0.3022, 0.7331], ["Mg", 0.7724, 0.9735, 0.7766], ["O", 0.0937, 0.8647, 0.7886], ["N", 0.4921, 0.5095, 0.4626], ["Mg", 0.8462, 0.4929, 0.9054], ["Mg", 0.3669, 0.8677, 0.5842], ["O", 0.5166, 0.2644, 0.524], ["Mg", 0.9978, 0.1554, 0.7594], ["O", 0.7447, 0.7905, 0.6794], ["Mg", 0.212, 0.9938, 0.7718], ["O", 0.2347, 0.0528, 0.5197], ["O", 0.5571, 0.7887, 0.7499], ["Mg", 0.813, 0.9625, 0.6761], ["O", 0.4306, 0.7809, 0.949], ["Mg", 0.3891, 0.3878, 0.7986], ["O", 0.7431, 0.5465, 0.7291], ["O", 0.7586, 0.3092, 0.7811], ["Mg", 0.8222, 0.6257, 0.8384], ["Mg", 0.4958, 0.7188, 0.4692], ["N", 0.7763, 0.776, 0.8], ["O", 0.2248, 0.0034, 0.6242], ["O", 0.1593, 0.1551, 0.9903], ["O", 0.714, 0.1565, 0.4451], ["O", 0.9904, 0.7284, 0.7253], ["O", 0.7147, 0.5056, 0.8656], ["N", 0.3874, 0.026, 0.7781], ["O", 0.2433, 0.9583, 0.9502], ["Mg", 0.3274, 0.6149, 0.8231], ["O", 0.9909, 0.4913, 0.5681], ["O", 0.0181, 0.6713, 0.6292], ["Mg", 0.4503, 0.6427, 0.7423], ["O", 0.2666, 0.4912, 0.639], ["Mg", 0.2216, 0.2124, 0.7167], ["N", 0.1825, 0.7688, 0.4701], ["O", 0.6753, 0.8866, 0.9084], ["O", 0.4755, 0.0205, 0.6799], ["Mg", 0.5514, 0.69, 0.5682], ["O", 0.9646, 0.0171, 0.5599], ["O", 0.2139, 0.5459, 0.7224], ["O", 0.5289, 0.2785, 0.6176], ["N", 0.8248, 0.3812, 0.4318], ["O", 0.0174, 0.4703, 0.8928], ["O", 0.9847, 0.9089, 0.6601], ["Mg", 0.4718, 0.1927, 0.7627], ["N", 0.7494, 0.4205, 0.9503], ["Mg", 0.8039, 0.9434, 0.5717], ["Mg", 0.1295, 0.5697, 0.6693], ["N", 0.0153, 0.2154, 0.8181], ["N", 0.2372, 0.4473, 0.8255], ["O", 0.7679, 0.0405, 0.8327], ["N", 0.4433, 0.7917, 0.5253], ["O", 0.9617, 0.7135, 0.5187], ["Mg", 0.9276, 0.0979, 0.8552], ["Mg", 0.6698, 0.439, 0.6844], ["O", 0.5086, 0.0763, 0.8899], ["Mg", 0.2777, 0.7044, 0.5283], ["O", 0.6304, 0.0827, 0.7607], ["Mg", 0.0491, 0.6688, 0.5704], ["O", 0.4661, 0.4425, 0.8929], ["Mg", 0.0149, 0.9219, 0.7234], ["Mg", 0.6037, 0.5052, 0.9221], ["Mg", 0.9156, 0.7416, 0.6702], ["O", 0.7013, 0.7924, 0.5556], ["Mg", 0.298, 0.9595, 0.6819], ["O", 0.3188, 0.7298, 0.7784], ["Mg", 0.6705, 0.0622, 0.9143], ["N", 0.6302, 0.639, 0.968], ["O", 0.2161, 0.5345, 0.5173], ["Mg", 0.211, 0.0505, 0.8983], ["N", 0.672, 0.1191, 0.9767], ["O", 0.6729, 0.6834, 0.4546], ["Mg", 0.0898, 0.3425, 0.9242], ["N", 0.1574, 0.0404, 0.7158], ["N", 0.5023, 0.2594, 0.8249], ["N", 0.1413, 0.1326, 0.4328], ["O", 0.9745, 0.0196, 0.4658], ["Mg", 0.3437, 0.1416, 0.6087], ["O", 0.7298, 0.5308, 0.6328]]}, "definitions": "The barrier for holes is the channel's valence edge less the insulator's, and that for electrons is the insulator's conduction edge less the channel's. By our own rule, the glass's valence edge passes over one filled level for every 20 anions, which in oxides usually puts it 0.2 to 0.7 eV under the highest, and with nitrogen can put it further. Its conduction edge passes over up to as many empty levels that are spread over fewer than ten atoms.", "run_times": ["r²SCAN and HSE06 on the channel's crystal in our DFT code (8 atoms): 120 s on 16 vCPUs (Intel Xeon).", "melt, quench and vibrations of the glass with PET-MAD, 6 runs (140 atoms): 3,152 to 3,461 s each on 4 vCPUs (AMD EPYC).", "r²SCAN relaxation of the glass in our DFT code, 6 runs (140 atoms): 93 to 361 s each on 16 vCPUs (AMD EPYC).", "levels of the glass in our DFT code, once with HSE06 and twice with dielectric-dependent PBE0, 6 runs (140 atoms): 344 to 725 s each on 16 vCPUs (AMD EPYC, Intel Xeon).", "melt and quench of the insulator on the channel with PET-MAD, 10 runs (261 atoms): 806 to 1,493 s each on 16 vCPUs (AMD EPYC, Intel Xeon).", "r²SCAN relaxation of the stack in our DFT code, 10 runs (261 atoms): 127 to 696 s each on 16 vCPUs (AMD EPYC, Intel Xeon)."]}